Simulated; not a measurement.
{"property": "adsorption energy", "adsorbate": "Si2Cl6", "adsorbate_name": "hexachlorodisilane", "adsorbate_formula": "Cl6Si2", "surface": "bare TiN(100)", "series": ["Adsorption of Si2Cl6 on the metals, nitrides and oxides that meet in selective deposition, changing the surface"], "definition": "The energy of the slab with one adsorbate, less those of the relaxed clean slab and the free adsorbate, so that a negative one means binding. It has no zero-point, thermal or spin–orbit term.", "method": "Plane-wave PAW DFT, with a dipole correction and Gaussian smearing of 0.2 eV, extrapolated to none. r²SCAN+rVV10 relaxed the slabs at a cutoff of 570 eV with a shifted 2×2 mesh, and their energies are single points with a Γ-centred 3×3 mesh. rev-vdW-DF2 and vdW-DF2 each relaxed the lowest structure and its references again, with no search of its own (so a looser form may be lower in it) and with the slab scaled to its own lattice, at 510 eV (570 for vdW-DF2). The free adsorbate is in a box, at Γ with 0.01 eV of smearing. The DFT code's cutoffs are the middle of a smooth edge, and its single points have its search for lower electronic states. The slab's runs have no spin.", "slab": "The slab was cut from the bulk crystal, with 4 atomic layers. The lowest 2 are held at the bulk's places. Its cell has 52 Ti and 52 N, and one adsorbate on one side, which is 0.86 per nm².", "search": "The learned potential PET-MAD with D3 and another learned potential proposed poses from 240 starts and 48 further moves. DFT took a few steps in 10 trials, and went on to relax 3. The search was for the whole molecule, and didn't look for its reactions, whose products may lie much lower. Starts were put in contact, so a barrier may lie between the gas and a structure here.", "known_errors": "Against 5 measured energies of small molecules on RuO₂, IrO₂ and TiN, r²SCAN+rVV10 failed our check. It missed them by 0.47 eV on average (41% of their mean), mostly binding too strongly. The other methods' errors in the energies were 31% in rev-vdW-DF2, 17% in vdW-DF2 and 36% in RPBE. None of those adsorbates had Cl or Si. Against the RPA on its own structures, on Cu, Ru, Mo and TiN, r²SCAN+rVV10 bound molecules more strongly by 0.42 eV on average (44%, in 38 cases), and atoms and radicals by 0.45 eV (12%, in 17). rev-vdW-DF2 did so by 21% and 13%. In 70 random cases, two searches that were at least as thorough as this one differed by over 0.05 eV in five (by up to 1.2 eV, or about 50%), and in a sixth only one of them found a minimum with the molecule whole. So a lower structure is missed in a few per cent or more. In 25 cases, 1.3 to 2 times the area moved the energy by 0.02 eV on average (1%), and 0.19 at most. On ten metallic faces two more held layers moved CO's and O's energies by 0.06 eV on average (2%), and by 0.13 at most. ", "doubts": ["Some of these results are doubtful; see the notes after them."], "adsorption_energy_eV": {"r²SCAN+rVV10": -3.06, "rev-vdW-DF2": -2.85, "vdW-DF2": null}, "why_null": {"vdW-DF2": "It didn't keep this form in that functional. It is split into Cl3Si (bonded to the surface's Ti), 2 × Cl (bonded to the surface's Ti) and ClSi (bonded to the surface's N and Ti). Within the adsorbate 1 Si–Si and 2 Si–Cl bonds opened."}, "agreement": "The 2 functionals agree on the sign. They span 0.21 eV, or 7% of r²SCAN+rVV10's value.", "in_r²SCAN+rVV10": {"geometry": {"about": "A bond here is a distance within 0.4 Å of the sum of two covalent radii, or 0.3 Å with H.", "binding": "5 of its Cl are each bonded to 1 Ti of the surface; 1 of its Si is bonded to 1 Ti of the surface; 1 of its Si is bonded to 1 N of the surface.", "bonds_to_the_surface": {"adsorbate Cl (which had bonds to 1 Si) to surface Ti (which had 5 N among its neighbours)": {"ang": [2.43, 2.43, 2.48, 2.62, 2.62], "bond_index_ICOBI": [0.46, 0.46, 0.4, 0.3, 0.29]}, "adsorbate Si (which had bonds to 3 Cl and 1 Si) to surface Ti (which had 5 N among its neighbours)": {"ang": [2.7], "bond_index_ICOBI": [0.36]}, "adsorbate Si (which had bonds to 3 Cl and 1 Si) to surface N (which had bonds to 5 Ti)": {"ang": [1.84], "bond_index_ICOBI": [0.78]}}, "height_of_its_lowest_Si_over_the_outermost_N_and_Ti_ang": 2.22, "its_most_changed_bonds_free_and_adsorbed_ang": {"Si–Si": [[2.327, 2.802]], "Si–Cl": [[2.033, 2.474], [2.034, 2.473], [2.034, 2.355], [2.034, 2.245]]}, "largest_move_in_the_slab_but_for_H_ang": {"N": 0.31}, "shortest_distance_to_its_periodic_images_ang": 4.08}, "parts_of_the_energy_eV": {"straining_the_slab": 1.28, "straining_the_adsorbate": 6.0, "between_its_periodic_images_without_the_slab": -0.03, "joining_the_two_in_those_shapes": -10.31}, "rVV10's_term_within_the_whole_eV": -0.95, "bader_charges_e": {"net_on_the_adsorbate's_atoms": -1.15, "at_its_closest_bonds_before_and_after": {"adsorbate Cl (which had bonds to 1 Si)": [-0.76, -0.67], "surface Ti (which had 5 N among its neighbours)": [1.84, 1.89], "adsorbate Si (which had bonds to 3 Cl and 1 Si)": [2.27, 1.59], "surface N (which had bonds to 5 Ti)": [-1.78, -2.05]}}, "dipole_of_the_free_adsorbate_debye": 0.0, "work_function_clean_and_covered_eV": [2.78, 4.73], "d_band_centre_of_the_clean_site_from_the_fermi_level_eV": {"Ti": 0.83}, "other_relaxed_structures": [{"binding": "3 of its Cl are each bonded to 1 Ti of the surface; 1 of its Si is bonded to 1 N of the surface. Within the slab 1 Ti–N bond opened.", "closest_bonds": ["adsorbate Cl (which had bonds to 1 Si) to surface Ti (which had 5 N among its neighbours), 2.50 Å", "adsorbate Cl (which had bonds to 1 Si) to surface Ti (which had 5 N among its neighbours), 2.51 Å"], "energy_from_the_same_zero_eV": -2.21}, {"binding": "It is split into Cl5Si2 (bonded to the surface's Ti) and Cl (bonded to the surface's Ti). Within the adsorbate 1 Si–Cl bond opened.", "energy_from_the_same_zero_eV": -2.87}], "structure": {"about": "In Å, from the slab's nearest atom, with z along the outward normal.", "cell_ang": [[10.77, 0.0, 0.0], [0.0, 10.77, 0.0], [0.0, 0.0, 27.0]], "adsorbate": ["Si 0.55 -2.80 2.23", "Cl 2.42 0.43 2.09", "Si 0.01 -0.07 1.84", "Cl -2.40 -0.53 2.09", "Cl -0.44 2.22 2.15", "Cl 2.56 -3.79 2.21", "Cl 0.48 -2.46 4.26", "Cl -0.91 -4.50 2.21"], "nearest_atoms_of_the_slab": ["N 0.00 0.00 0.00", "Ti 2.17 0.43 -0.33", "Ti -2.17 -0.42 -0.33", "Ti -0.42 2.16 -0.33", "Ti 2.92 -3.74 -0.38", "Ti -1.26 -4.59 -0.38", "Ti 0.42 -2.15 -0.39", "N 0.83 -4.16 -0.39", "N -4.18 -0.84 -0.38", "N 4.18 0.84 -0.38", "N -0.83 4.15 -0.36", "N -1.67 -2.50 -0.38", "N 2.50 -1.67 -0.38", "N 1.68 2.50 -0.37", "N -2.51 1.67 -0.37", "N 3.32 -5.81 -0.35", "N 4.98 -3.32 -0.33", "N -3.33 -4.97 -0.33", "Ti -3.73 -2.91 -0.46", "Ti 4.57 -1.26 -0.47", "Ti 3.73 2.91 -0.47", "Ti -4.57 1.25 -0.47", "Ti 1.25 -6.19 -0.47", "Ti -2.91 3.73 -0.46"]}}, "as_the_other_functionals_relaxed_it": {"rev-vdW-DF2": {"lattice_longer_by_percent": 0.1, "bond_from_its_Cl_to_Ti_ang": 2.44}}, "orbital_levels_from_the_vacuum_eV": {"about": "An empty level within 1.2 eV of the vacuum is left out.", "r²SCAN+rVV10": {"free_adsorbate": {"highest_filled": -7.79, "lowest_empty": -1.72}}}, "notes_on_the_results": {"doubts": ["It counts as whole, but has 1 Si–Si and 2 Si–Cl bonds stretched by over 18%, and so has gone part of the way to a reaction."]}, "runs_below": "They are those on the slab with its adsorbate, and any that ran out of memory. The references' had like inputs, and are left out with their warnings. The first steps were stopped after six on purpose, which the DFT code can call a failure.", "run_times": ["relaxations with a learned potential, and not DFT (112 atoms): 35 s on one shared H100.", "search for poses with the learned potential PET-MAD-S 1.6.0 and D3 (112 atoms): 1,354 s on 16 vCPUs (AMD EPYC).", "r²SCAN+rVV10 first steps from several poses in the DFT code, 3 runs (112 atoms): 477 to 1,084 s each on 8 vCPUs (AMD EPYC, Intel Xeon).", "r²SCAN+rVV10 relaxation, 3 runs (112 atoms): 139 to 434 s each on 8 vCPUs (AMD EPYC, Intel Xeon).", "r²SCAN+rVV10 single point, 3 runs (112 atoms): 368 to 630 s each on 16 vCPUs (AMD EPYC).", "run in the DFT code that needed more memory: 362 s on 8 vCPUs (AMD EPYC).", "rev-vdW-DF2 relaxation (112 atoms): 185 s on 8 vCPUs (AMD EPYC).", "rev-vdW-DF2 single point (112 atoms): 93 s on 16 vCPUs (AMD EPYC).", "vdW-DF2 relaxation (112 atoms): 259 s on 8 vCPUs (AMD EPYC).", "vdW-DF2 single point (112 atoms): 170 s on 16 vCPUs (AMD EPYC)."]}